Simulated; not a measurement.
{"formula": "Ag3TcCl8", "space_group": "C222", "property": "magnetic ground state among collinear orders", "method": {"name": "r²SCAN+rVV10", "program": "dft", "known_error": "On oxides and halides that come out as metals without a U in our tests, it told rightly whether a magnet has a net moment or is an antiferromagnet in 25 of 44, and gave moments to 32 of 38 that have no magnetic order. Its competing phases and elements may have used any of our builds. Put on one zero, their energies agreed within 0.13 meV per atom in nine of ten, but about one magnetic run in fifty ended in another state."}, "notes": ["The moments are spins alone, and a site's is that within a sphere whose radius is about 0.4 of its atom's shortest bond. That holds only a third to three quarters of a 4d or 5d ion's spin.", "A label such as Ag1 counts that element's sites, in the structure's order.", "The polarisation is averaged over about 0.1 eV.", "Without a U, r²SCAN+rVV10 can turn an insulating oxide or halide with moments into a metal.", "r²SCAN+rVV10 can give a metal moments that are too large, or that the real one lacks, and can choose the wrong order."], "caution": "Some of these results are doubtful; see the notes after them.", "values": {"magnetic_order": "ferromagnetic", "kind_of_order_is_decided_in_this_method": false, "net_moment_μB_per_formula_unit": 2.52, "magnetisation_T": 0.1, "site_moments_μB": {"Ag1": -0.1, "Tc": 1.96, "Cl1": -0.04, "Cl3": 0.04}, "spin_polarisation_at_fermi_level_percent": 70, "list_of_orders": [{"order": "spins opposed in half of the Tc–Tc pairs at 6.45 Å and none at 7.71 Å", "energy_meV_per_magnetic_atom": -4.7}, {"order": "spins opposed in all of the Tc–Tc pairs at 6.45 Å and none at 7.71 Å", "energy_meV_per_magnetic_atom": -1.6}, {"order": "spins opposed in 1/4 of the Tc–Tc pairs at 6.45 Å and all at 7.71 Å", "energy_meV_per_magnetic_atom": -1.3}, {"order": "parallel spins", "energy_meV_per_magnetic_atom": 0}]}, "structure": {"cell": {"a": 6.973, "b": 10.848, "c": 7.713}, "sites": [["Ag", "2a", 0, 0, 0], ["Ag", "4k", 0.25, 0.25, 0.762], ["Tc", "2d", 0, 0, 0.5], ["Cl", "4g", 0, 0.2312, 0], ["Cl", "4h", 0, 0.2197, 0.5], ["Cl", "8l", 0.242, -0.0034, 0.7126]], "relaxed_in": "r²SCAN+rVV10", "starting_structure": "a calculated one from the Alexandria database"}, "ground_state": {"method": "r²SCAN+rVV10", "program": "dft", "energy_above_hull_meV_per_atom": 22}, "notes_on_the_results": {"notes": ["By their coarse meshes of k-points, the list's energies can be several meV off.", "The magnetic order is undecided, since the lowest states are too close to rank with confidence. One of them has a net moment of 0.3 μB per formula unit, and the values are for another.", "This is the lowest state found from 19 collinear starts. The list's distances and energies, per Tc, are from rougher runs with fewer k-points, on the structure relaxed from parallel spins. With the full k-points, and relaxed only where that promised a gain, the best other state (spins opposed in 1/4 of the pairs at 6.45 Å and all at 7.71 Å) lies 3.9 meV per Tc higher. The list leaves out further states, from +3.0 up."]}}